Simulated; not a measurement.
{"material": "amorphous Nb₃₉Si₃₇Ge₂₄ oxide", "nominal_atomic_percent": {"Ge": 7.51, "Nb": 12.21, "O": 68.7, "Si": 11.58}, "how_its_cells_were_made": "The learned potential PET-MAD-S 1.6 cooled 6 melts of about 98 atoms (starting temperature 3600 to 4100 K) at 80 to 91 K/ps, with its pressure corrected to DFT's, to 45% of their starting temperature, and then to 300 K in a few ps. VASP, in r²SCAN+rVV10 without spin, then relaxed each glass's atoms and volume at 0 K. Springs kept the hot anions from pairing. So fast a quench leaves more disorder than a real glass has, and the composition may really crystallise or unmix.", "cell": "Number 3 of 6. One cell's values scatter about the glass's.", "atoms_in_the_cell": {"Ge": 7, "Nb": 12, "O": 66, "Si": 11}, "structure": {"method": "A learned potential's quench, last relaxed in r²SCAN+rVV10 by our DFT code.", "cubic_cell_side_angstrom": 11.858, "positions_angstrom": {"Ge": [[10.62, 7.67, 11.17], [11.64, 6.5, 6.38], [9.67, 9.19, 1.97], [3.19, 4.71, 8.26], [7.55, 10.66, 3.36], [1.55, 8.53, 9.65], [3.14, 0.73, 0.15]], "Nb": [[6.86, 7.01, 6.61], [4.96, 8.6, 9.35], [0.59, 0.78, 8.44], [6.28, 2.28, 1.19], [3.12, 3.83, 1.0], [11.85, 1.9, 0.14], [9.06, 6.01, 4.58], [4.59, 8.45, 4.3], [10.75, 9.25, 7.98], [2.61, 7.86, 6.75], [4.29, 11.53, 2.9], [9.44, 0.62, 1.24]], "O": [[6.43, 5.24, 3.45], [0.65, 1.4, 10.12], [2.31, 0.01, 8.12], [5.51, 5.68, 6.18], [9.23, 9.47, 8.73], [10.53, 9.67, 6.13], [5.66, 7.63, 2.82], [2.33, 3.49, 2.72], [1.51, 0.85, 0.73], [2.13, 10.12, 10.18], [10.24, 9.01, 3.62], [3.62, 1.3, 3.71], [4.15, 2.2, 0.32], [3.61, 11.25, 1.17], [8.72, 7.83, 5.51], [1.05, 7.5, 5.73], [8.96, 7.63, 10.72], [6.4, 3.84, 11.84], [3.53, 7.11, 4.72], [8.36, 0.23, 2.79], [10.54, 8.01, 1.03], [8.3, 10.35, 4.89], [3.67, 9.19, 6.09], [11.58, 8.69, 10.09], [4.49, 10.41, 8.95], [6.33, 3.36, 5.29], [6.73, 8.71, 9.98], [4.42, 3.72, 7.46], [10.69, 7.3, 7.58], [7.92, 9.41, 2.14], [8.05, 5.57, 6.09], [8.73, 4.19, 4.1], [7.18, 2.79, 2.74], [5.67, 0.65, 1.92], [5.85, 10.64, 3.71], [6.16, 8.29, 5.43], [10.88, 4.14, 9.26], [11.37, 11.2, 8.33], [7.83, 1.49, 0.48], [1.71, 3.31, 0.07], [3.84, 3.75, 4.94], [11.05, 3.58, 11.78], [10.87, 6.13, 4.83], [6.88, 6.09, 10.26], [8.84, 4.7, 11.14], [10.88, 1.64, 1.85], [1.07, 8.75, 7.93], [7.94, 7.2, 8.18], [3.53, 9.91, 3.48], [3.12, 8.04, 8.72], [8.34, 6.87, 3.03], [11.17, 6.05, 11.01], [3.38, 5.63, 0.49], [3.5, 0.48, 10.35], [4.72, 3.36, 2.39], [7.07, 6.11, 0.97], [2.82, 5.97, 7.15], [5.45, 7.62, 7.9], [11.81, 2.33, 7.54], [10.11, 10.71, 1.2], [4.4, 7.66, 10.93], [0.09, 4.88, 6.91], [1.72, 3.84, 8.68], [10.37, 0.88, 11.39], [1.83, 7.16, 10.76], [3.7, 5.32, 9.82]], "Si": [[6.81, 6.53, 2.51], [7.31, 5.16, 11.52], [7.7, 7.43, 9.76], [10.42, 4.64, 10.75], [7.14, 3.86, 3.96], [3.1, 11.14, 9.35], [3.65, 2.95, 3.56], [9.44, 9.22, 5.03], [5.04, 4.15, 5.99], [3.3, 6.46, 10.92], [0.17, 3.85, 8.13]]}}, "density": {"method": "The volume that VASP's r²SCAN+rVV10 gave after the learned potential's quench.", "known_error": "It was 4% from the measured density (root mean square) in 45 oxide glasses and dense films.", "caution": "Some of these results are doubtful; see the notes after them.", "g_per_cm3": 2.98, "notes_on_the_results": {"caution": ["In this cell, 13% of the volume lies over 2.2 Å from any atom, where another cell of this glass has 3%. Such holes can put the density, the conductivity and the dielectric constants far under a dense film's."]}}, "thermal_conductivity": {"method": "Calculated by the harmonic theory of Allen and Feldman, in r²SCAN+rVV10 without spin, by our plane-wave PAW DFT code. That relaxed the cell's atoms again at its volume, to 0.003 eV/Å, and found its force constants by perturbation theory, at 500 eV and Γ. They were interpolated to 4×4×4 wavevectors, with the long-ranged forces of the Born charges. A mode's diffusivity sums its couplings to the others by the heat flux, and we gave that sum's delta function a Gaussian's standard deviation of 1.3 meV, which is four spacings of the lower half of the modes. The modes have Bose–Einstein statistics, and the structure is frozen at every temperature. Anharmonicity, the long free paths of sound waves, any electrons' heat and a film's interfaces are left out.", "known_error": "It usually reads low, and it failed its check on films. For about 55 bulk oxide glasses at room temperature, it gave a median 0.8 of the measured value, and 0.65 to 1.1 for eight in ten. About a quarter of those were measured as diffusivities, which we multiplied by our own heat capacities. For 19 oxide and nitride films the median was 0.8 too, but that range was 0.5 to 1.6, and it predicted the changes between one laboratory's films no better than assuming none. In–Zn and In–Ga–Zn oxides read 0.45 to 0.75, and no oxide of Hf or Zr could be checked. Other temperatures are nearly unchecked, and the cold values can be much lower still, as Si₃N₄'s was at 100 K.", "at_300_k_w_per_m_k": 0.508, "along_x_y_and_z_at_300_k_w_per_m_k": [0.544, 0.509, 0.471], "by_temperature_w_per_m_k": {"100 K": 0.284, "150 K": 0.373, "200 K": 0.432, "250 K": 0.475, "300 K": 0.508, "400 K": 0.554, "500 K": 0.583, "600 K": 0.601}}, "dielectric_response": {"method": "Perturbation theory in r²SCAN+rVV10 by our DFT code, on a shifted 2×2×2 mesh, with the ions' part from the harmonic modes at Γ. One soft mode can dominate that part in a cell.", "known_error": "These weren't themselves checked against measurements. In 356 oxide cells both constants were a median 2% above those of a method in VASP, whose static constant erred by about 25% against measured oxides. That one was 1.6 to 1.8 times too high for five of nine films with much La or Zr, and only 0.4 to 0.6 of the four highest measured constants, those of Nb₂O₅, SrTa₂O₆, LaLuO₃ and a bismuth borate.", "electronic_dielectric_constant": 2.75, "static_dielectric_constant": 7.73, "mean_born_charges_e": {"Ge": 3.47, "Nb": 5.05, "O": -1.87, "Si": 3.5}}, "run_times": ["r²SCAN+rVV10 relaxation, perturbation theory with a field and Allen–Feldman sums in our DFT code (96 atoms): 868 s on 16 vCPUs (AMD EPYC)."]}